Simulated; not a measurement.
{"step": "CH3OH* → CH3O* + H*", "covered_by": "O*, 12 in the cell, or 8.9 a nm²", "face": "Ru(10-15)", "about": "Part of a network of reactions for the thermal atomic layer deposition of Ru on itself. The slab was cut from the crystal at rev-vdW-DF2's lattice (a = 2.711, c = 4.276 Å), and is 7.2 Å thick, with its lowest 50% of atoms held. It has narrow (0001) terraces, between steps of both close-packed sorts. In rev-vdW-DF2's tests of this slab with Cl, CO and an adatom, a finer k-mesh than the energies' moved an energy of adsorption by up to 0.01 eV (0.6%), a wider cell (where the site was the same) by 0.01 eV (0.6%), and more held layers by 0.13 eV (7.0%), where the percentages are of those energies' mean size.", "method": "Plane-wave PAW DFT in our DFT code. rev-vdW-DF2 made the structures and vibrations, from starts that learned potentials proposed, and r²SCAN+rVV10, optB88-vdW and RPBE are single points on those structures. optB88-vdW is close kin to rev-vdW-DF2, so their agreement shows little. RPBE has no dispersion, so it binds large fragments too weakly, to the slab and to each other. A star marks what is adsorbed. Energies are electronic, with no zero-point energy unless they say so. PET-MAD ran with D3 dispersion. The slab is Ru80, with its lowest 40 atoms held, in a cell of 1.35 nm² by 25 Å, with a dipole correction. Its k-mesh is 2×2 shifted for structures and 3×3 for energies, which are extrapolated from a Gaussian smearing of 0.2 eV. Each energy had a search for lower electronic states. rev-vdW-DF2's also tested for a magnet, and the other methods have spin only where it found one. In a bond or a structure the slab's atoms are marked (s) and the layer's (l), and z is from the slab's highest atom under the layer alone. Atoms count as bonded within 1.22 times the sum of their covalent radii plus 0.1 Å, and hollows of different stacking aren't told apart. Wavenumbers are with the slab held still, so by the reduced mass the stretch of a bond to one of its atoms is too low, by up to about half where that atom is much the lighter. The layer is held still too, so the stretch of a heavy atom's bond to one of its light atoms can be several times too low. The layer's copies are spectators, and whatever the equation names is added to them. Every structure has that same count, which stay whole on the slab but are arranged anew, and its energy is taken against the layer alone, as its own search arranged it, which needn't be the lowest way. What is added can squeeze the spectators into the rest of a small cell, which can cost more than on a wide face at this coverage. Only a metal atom that is added, bare or in a complex, may bond to spectators, and not if one of its ligands is their like. Any other bond to one counts as another species, and so as another step. Whether such a layer would form, or last at a process's temperature, isn't tested here. Each reactant and product is at its lowest found, in a cell of its own with the whole layer.", "the_layer_alone_in_rev-vdW-DF2": {"copies_by_their_bonds": {"O to 3 Ru": 8, "O to 2 Ru": 4}}, "search": "The learned potential PET-MAD began 18 scans and 40 guesses with the bonds half made, tried tops in 64 further arrangements of the spectators, and refined the lowest. DFT tried 3 of its lowest paths, and a lower one may exist. Moves between sites, of the spectators too, are taken to be faster than the step.", "known_errors": ["Against 15 barriers of small molecules on Ru, Rh, Ir and NiAl, derived from measurements (three are those of functionals that match molecular beams, one of them RPBE), the mean absolute error was 0.41 eV (46% of the mean size) in rev-vdW-DF2, 0.50 (55%) in r²SCAN+rVV10, 0.35 (39%) in optB88-vdW and 0.16 (18%) in RPBE. On average rev-vdW-DF2 put the 7 from the gas 0.56 eV (77%) too low, the 5 splittings on the surface 0.29 eV (31%) too low and the 3 recombinations 0.28 eV (22%) too high. In rev-vdW-DF2, 29 differences between them of over 0.2 eV (0.87 on average) were 58% off, and 86% had the right sign. So rev-vdW-DF2 missed our pass mark (0.2 eV and 25%, with differences under 50% off and 85% right in sign). RPBE met it. Trends between faces are barely tested. No measured case had a halogen, a precursor or a large ligand, or was on Mo or a silicide.", "That check is of clean faces. Among spectators only two values were checked, water's binding among O on Ru and CO's barrier to burning among O on Rh (with 0.44 of a layer, against the measured 0.5), and the mean absolute error was 0.18 eV (20% of the mean size) in rev-vdW-DF2, 0.33 (37%) in r²SCAN+rVV10, 0.18 (21%) in optB88-vdW and 0.27 (30%) in RPBE. These are too few for a pass.", "A lower arrangement may exist. A fragment that is no step's reactant has seldom had such a start.", "Of 161 random states and tops on covered faces, a search twice as long from another seed found one lower by over 0.1 eV for 29 (18%), by 1.12 eV at most, and only a higher one for 25. It found one for 1 of the 2 that had none.", "In 14 random cases with no spin in the narrower cells, VASP's r²SCAN+rVV10 gave the saddles' heights over their two ends within 0.008 eV of this program's on average (1.0% of their mean size), and 0.04 eV at worst."], "outcome": "The top is a saddle that was converged on DFT's forces, with a negative curvature along its mode. DFT relaxations from its two sides gave the structures before and after it. Those could stop at 0.05 eV/Å, so either may be a shelf and no true minimum.", "top_above_the_reactants_eV": {"covered": {"rev-vdW-DF2": 1.4, "r²SCAN+rVV10": 1.63, "optB88-vdW": 1.42, "RPBE": 1.43, "range": "0.23 eV, 16% of their mean size (0.23 eV without RPBE)"}, "clean": {"rev-vdW-DF2": 0.4, "r²SCAN+rVV10": 0.45, "optB88-vdW": 0.46, "RPBE": 0.58}}, "top_above_the_free_molecule_eV": {"covered": {"rev-vdW-DF2": 0.29, "r²SCAN+rVV10": 0.33, "optB88-vdW": 0.25, "RPBE": 1.06, "range": "0.81 eV, 168% of their mean size (0.08 eV without RPBE)", "signs": "agree"}, "clean": {"rev-vdW-DF2": -0.62, "r²SCAN+rVV10": -0.74, "optB88-vdW": -0.58, "RPBE": 0.17}}, "top_above_the_products_eV": {"covered": {"rev-vdW-DF2": 1.09, "r²SCAN+rVV10": 1.33, "optB88-vdW": 1.05, "RPBE": 0.99, "range": "0.34 eV, 30% of their mean size (0.28 eV without RPBE)"}, "clean": {"rev-vdW-DF2": 1.23, "r²SCAN+rVV10": 1.34, "optB88-vdW": 1.29, "RPBE": 1.33}}, "reaction_energy_eV": {"covered": {"rev-vdW-DF2": 0.31, "r²SCAN+rVV10": 0.31, "optB88-vdW": 0.37, "RPBE": 0.44, "range": "0.13 eV, 36% of their mean size (0.06 eV without RPBE)", "signs": "agree"}, "clean": {"rev-vdW-DF2": -0.82, "r²SCAN+rVV10": -0.89, "optB88-vdW": -0.83, "RPBE": -0.75}}, "rise_of_the_top_from_the_clean_face_eV": {"rev-vdW-DF2": 0.91, "r²SCAN+rVV10": 1.07, "optB88-vdW": 0.83, "RPBE": 0.89, "range": "0.24 eV, 26% of their mean size (0.24 eV without RPBE)", "signs": "agree"}, "rates": {"about": "By transition-state theory, at kT/h over the highest in free energy of the top and the two sides, with no tunnelling, diffusion or count of equivalent paths. Where two fragments meet, a constant is per site, and is to be multiplied by both coverages. The adsorbate's atoms vibrate harmonically on a rigid slab, with imaginary modes and those under 50 cm⁻¹ raised to that, which understates the entropy of what is loosely bound. They leave out the layer's own vibrations and the entropy of its arrangements.", "°C": [200, 300, 400], "forward": {"rev-vdW-DF2_zero_point_change_to_the_top_eV": -0.25, "rev-vdW-DF2_prefactor_over_the_top_at_300_°C_per_s": "1.1e+13", "log10_rate_constant_per_s": {"rev-vdW-DF2": [0.6, 2.9, 4.5], "r²SCAN+rVV10": [-1.8, 0.8, 2.7], "optB88-vdW": [0.4, 2.7, 4.3], "RPBE": [0.3, 2.6, 4.3], "range": [2.4, 2.1, 1.8], "range_without_RPBE": [2.4, 2.1, 1.8]}}, "backward": {"rev-vdW-DF2_zero_point_change_to_the_top_eV": -0.1, "rev-vdW-DF2_prefactor_over_the_top_at_300_°C_per_s": "1.7e+13", "log10_rate_constant_per_s": {"rev-vdW-DF2": [2.6, 4.5, 5.9], "r²SCAN+rVV10": [0.0, 2.4, 4.1], "optB88-vdW": [3.0, 4.9, 6.2], "RPBE": [3.7, 5.4, 6.7], "range": [3.7, 3.0, 2.6], "range_without_RPBE": [3.0, 2.5, 2.1]}}, "from_the_gas": {"about": "Of an ideal gas that is trapped at every collision, and then either leaves or takes this step, on 15 sites a nm². It assumes a free way to where the path begins, which may be a ready hole in the layer, so the real chance may be orders of magnitude lower.", "collisions_per_site_and_s_at_10_Pa": [14000.0, 13000.0, 12000.0], "log10_chance_per_collision_if_the_way_in_is_free": {"rev-vdW-DF2": [-5.2, -4.8, -4.5], "r²SCAN+rVV10": [-5.6, -5.1, -4.8], "optB88-vdW": [-4.7, -4.4, -4.2], "RPBE": [-13.4, -11.6, -10.2], "range": [8.7, 7.2, 6.0], "range_without_RPBE": [0.9, 0.7, 0.6]}}}, "in_rev-vdW-DF2": {"apart": {"CH3OH*": "O to 1 Ru", "CH3O*": "O to 2 Ru", "H*": "H to 3 Ru"}, "along_the_path": {"before": {"eV_against_the_top_on_the_structures_mesh": -1.14, "parting_O5–H6_Å": 0.99, "bonded": "O to 1 Ru"}, "top": {"eV_against_the_top_on_the_structures_mesh": 0.0, "parting_O5–H6_Å": 1.43, "bonded": "O to 2 Ru; H to 1 Ru"}, "after": {"eV_against_the_top_on_the_structures_mesh": -0.43, "parting_O5–H6_Å": 2.26, "bonded": "O to 2 Ru; H to 3 Ru"}}, "at_the_top": {"bonds_to_the_slab_Å": {"O5–Ru(s)": [2.21, 2.25], "H6–Ru(s)": [1.98]}, "own_bonds_Å": {"C1–H2": 1.1, "C1–H3": 1.1, "C1–H4": 1.1, "C1–O5": 1.44}, "bader_charge_e": -0.25, "bader_charges_e": {"C1": 0.44, "H2": 0.04, "H3": 0.05, "H4": 0.05, "O5": -0.97, "H6": 0.14}, "work_function_eV": {"the_layer_alone": 6.38, "with_it": 5.97}, "wavenumbers_cm-1": "1152i 63 104 153 234 266 319 554 830 943 1114 1126 1396 1424 1428 2931 3015 3019", "to_the_nearest_spectators_Å": ["O5–O(l) 2.64", "H6–O(l) 2.67", "H6–O(l) 2.73"], "structure_Å": "C1 0.00 0.00 2.39; H2 -0.65 0.83 2.69; H3 0.96 0.06 2.93; H4 -0.49 -0.96 2.61; O5 0.24 0.09 0.98; H6 -0.72 0.04 -0.08; Ru(s) 1.76 -1.04 -0.16; Ru(s) 1.47 1.59 -0.16; Ru(s) -0.81 1.36 -1.56; O(l) 2.85 0.41 0.72; O(l) -1.44 2.61 -0.11; O(l) -0.78 -2.68 -0.14"}}, "doubts": ["The barrier to getting through the layer from the gas has no estimate here, and may be what limits this step."], "run_times": ["a search for a fragment's layers with the learned potential PET-MAD (112 atoms): 3,385 s on 16 vCPUs (AMD EPYC).", "anneals by molecular dynamics, and relaxations with a learned potential, and not DFT (92 atoms): 122 s on one shared H100.", "relaxations with a learned potential, and not DFT (92 atoms): 2 s on one shared H100.", "rev-vdW-DF2 relaxation of a slab in our DFT code, 5 runs (92 atoms): 61 to 169 s each on 16 vCPUs (AMD EPYC, Intel Xeon).", "rev-vdW-DF2 single point on a slab in our DFT code, with a search for lower electronic states, 4 runs (92 to 98 atoms): 26 to 1,300 s each on 16 vCPUs (AMD EPYC, Intel Xeon).", "a search for a fragment's poses with the learned potential PET-MAD (86 atoms): 232 s on 16 vCPUs (AMD EPYC).", "a search for a step's saddles with the learned potential PET-MAD, 2 runs (86 to 98 atoms): 542 to 3,298 s each on 16 vCPUs (AMD EPYC, Intel Xeon).", "a search for a fragment's poses among spectators with the learned potential PET-MAD (98 atoms): 501 s on 16 vCPUs (AMD EPYC).", "rev-vdW-DF2 search for a saddle and its ends in our DFT code, with the learned potential PET-MAD choosing the steps (98 atoms): 2,581 s on 16 vCPUs (Intel Xeon).", "r²SCAN+rVV10 single point on a slab in our DFT code, with a search for lower electronic states, 2 runs (92 to 98 atoms): 363 to 371 s each on 16 vCPUs (AMD EPYC, Intel Xeon).", "optB88-vdW single point on a slab in our DFT code, with a search for lower electronic states, 2 runs (92 to 98 atoms): 92 to 192 s each on 16 vCPUs (AMD EPYC, Intel Xeon).", "RPBE single point on a slab in our DFT code, with a search for lower electronic states, 2 runs (92 to 98 atoms): 73 to 131 s each on 16 vCPUs (AMD EPYC, Intel Xeon).", "rev-vdW-DF2 force constants of an adsorbate by finite differences in our DFT code (98 atoms): 1,029 s on 16 vCPUs (AMD EPYC)."]}